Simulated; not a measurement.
{"formula": "Si3N4", "space_group": "P31c", "property": "a calculation that gave no result", "of": {"calculation": "a search for hops in a learned potential", "settings": {"ion": "N", "by": "interstitial"}}, "method": {"name": "a search for hops in a learned potential, for the crystal as relaxed in r²SCAN", "program": "UPET 0.3.1, and the DFT code"}, "notes": ["The remaining notes are on the crystal's structure and ground state.", "The gap in r²SCAN is typically 20 to 30% too narrow, by our tests."], "structure": {"cell": {"a": 7.752, "c": 5.619}, "sites": [["Si", "6c", 0.082, 0.5125, 0], ["Si", "6c", 0.0863, 0.8328, 0.2922], ["N", "2a", 0, 0, 0.2928], ["N", "2b", "1/3", "2/3", 0.9445], ["N", "6c", 0.0034, 0.6852, 0.0386], ["N", "6c", 0.0455, 0.3902, 0.2727]], "relaxed_in": "r²SCAN", "starting_structure": "a calculated one from the Materials Project"}, "ground_state": {"method": "r²SCAN", "program": "dft", "energy_above_hull_meV_per_atom": 0, "magnetic_order": "none"}, "notes_on_the_results": {"notes": ["No barrier is given for interstitial N, since the search in the learned potential failed to reach the saddle of a hop that may decide the barrier, and a second search, in PET-OMat, gave no sound path either. So DFT had no sound path to calculate. The search ran in the learned potential PET-MAD, in a supercell of 84 atoms that repeats every 9.6 Å, with the crystal's lattice held. The interstitial and its saddles were then relaxed again in a cell of 168 atoms (13.4 Å), whose energies are given. The potential has no notion of charge. The interstitial can rest in several forms. Form A is at (0.58, 0.24, 0.31), with 1 Si at 1.71 Å and 1 N at 1.33 Å. Form B, which is 0.11 eV higher, is at (0.25, 0.02, 0.27), with 1 Si at 1.67 Å and 1 N at 1.36 Å. Form C, which is 0.22 eV higher, is at (0.09, 0.64, 0.48), with 2 Si at 1.70 to 1.87 Å and 1 N at 1.37 Å. Form D, which is 0.25 eV higher, is at (0.11, 0.01, 0.28), with 2 Si at 1.66 to 1.81 Å and 1 N at 1.31 Å. Form E, which is 0.16 eV higher, is at (0.04, 0.35, 0.16), with 2 Si at 1.70 to 1.75 Å and 1 N at 1.32 Å. Form G, which is 0.18 eV higher, is at (0.16, 0.55, 0.34), with 2 Si at 1.74 to 1.86 Å and 1 N at 1.67 Å. Form H, which is 0.19 eV higher, is a pair of N atoms 1.55 Å apart that share one N4 site. Form F is 0.21 eV higher. Energies are counted from the interstitial's lowest form. The interstitial's lowest hops are one from form B to form H, of 0.76 Å along ⟨2 −1 0⟩, with its saddle at 0.22 eV; one from form G to form H, of 0.80 Å, at 0.28 eV; one from form E to form G, of 1.14 Å, at 0.32 eV; one from form E to form H, in which 2 atoms move together, by 0.99 and 0.76 Å, at 0.32 eV; one from form A to form A, in which 2 atoms move together, by 1.04 and 1.04 Å, at 0.46 eV. Of 80 candidate hops, 20 were followed to a saddle. As the potential relaxes them, without DFT, the hops that it followed to a saddle cross the crystal in the ab plane at 1.69 eV, which is at best an upper limit. That figure doesn't count as a value. Halfway along, and roughly relaxed by the potential in the smaller cell, 2 hops whose saddles weren't reached lie at 0.25 eV and 0.31 eV. The search broke down there, so that is no result. Every barrier, place, length and energy here, but the perfect crystal's, comes from structures that the learned potential relaxed and DFT didn't. Fixed settings of the search for hops, unless a run says otherwise: BFGS relaxes the defect's forms to 0.015 eV/Å or for 150 steps, whichever comes first. A band starts with 5 to 9 images between its ends, and has springs of 1 eV/Å² and the improved tangent. FIRE moves it to 0.3 eV/Å or for 25 steps, and then, with its top image climbing and looser limits for the others, to 0.04 eV/Å or for 80 steps. A band that passes a resting place is split there. A top image that hasn't settled is then moved on its own, by BFGS. A hop is given up if its ends relax to other places, if over 0.12 eV/Å is left on its top image, or if an atom jumps over 2.2 Å between images. In a larger cell BFGS relaxes each form and saddle to 0.01 eV/Å or for 110 steps, with a saddle kept from moving along its band. Any band still running 120 minutes into the search is stopped, and so is any relaxation at 180 minutes. Within one search, any second potential only recalculates the energies, with no atom moved, and its figures aren't given here."]}, "run_times": {"this_calculation": ["The learned potential PET-MAD, relaxations and nudged elastic bands for an interstitial's hops (85 atoms, at least 20 paths, minima and saddles relaxed again with 169 atoms): 2.0 h on 16 vCPUs (Intel Xeon).", "The learned potential PET-OMat, relaxations and nudged elastic bands for an interstitial's hops (85 atoms, at least 24 paths, minima and saddles relaxed again with 169 atoms): 2.1 h on 16 vCPUs (Intel Xeon).", "Together these used 65 vCPU-hours."]}}